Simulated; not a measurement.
{"title": "NF₃ breaking its N–F bond, on bare α-Al₂O₃(1-102)", "sort": "an etchant's dissociation", "process": "chemical etching, by neutral molecules or atoms in a vacuum, with no ions, light or solvent", "equation": "the surface + NF₃(g) → 2 F (each on 1 Al) + F (on 3 Al) + N (on 1 O), which forms NO, with the surface's Al117–O147, Al132–O147 and Al136–O147 parted, where the NO is held as a cation, with a Bader charge of +0.6, where F154 has taken O147's site", "notation": "A star marks an atom that is bound to the rest of the solid, a dot a dangling bond, and (g) one molecule or atom in the gas.", "surface": "bare α-Al₂O₃(1-102).", "molecules": ["NF₃, nitrogen trifluoride"], "series": [{"series": "A molecule breaks one of its bonds on a bare surface (the surface: bare α-Al₂O₃(1-102))", "what_changes": "the etchant", "here": "NF₃"}, {"series": "A molecule breaks one of its bonds on a bare surface (the etchant: NF₃)", "what_changes": "the surface and its site", "here": "bare α-Al₂O₃(1-102)"}], "method": {"slab": "The slab was cut from the bulk crystal, with 3 layers of five planes, of which the lowest is held. Its back is bare and relaxed. For this record DFT relaxed all but the 50 held atoms of the slab's 150 (Al₆₀O₉₀), in a periodic cell of 10.80 by 11.29 Å at 87° (1.22 nm²) that is 25 Å high. The cell's sides and the held atoms' places were set beforehand, with our DFT code, another plane-wave PAW code.", "dft": "Plane-wave PAW DFT in VASP 6.6.1, with a cutoff of 500 eV, the Γ point alone, Gaussian smearing of 0.01 eV and a dipole correction. Each gas is one molecule in a box, at the same cutoff. The PAW datasets are VASP's Al, F_GW_new, N_GW_new and O_GW_new, whose projectors are applied in real space on slabs. Structures were converged on r²SCAN+rVV10's own forces, to 0.03 eV/Å unless a doubt says otherwise, by our optimiser, in which a learned potential only chooses the next point. Each energy is then a single point from a fresh start, with its total moment held at a whole number. Where a closed shell on a slab had orbitals that polarise easily, or a narrow gap, a start with opposed moments was tried too, and a triplet if that won, if the gap was narrow or, in r²SCAN+rVV10, if one atom had filled and empty levels close together. A molecule with a small gap was tried at other total moments. Other methods began from r²SCAN+rVV10's moments, and on a slab kept an open shell's total. The lowest state is given, and that search can miss a lower one. The values in HSE06-D3(BJ), rev-vdW-DF2 and RPBE are such single points on r²SCAN+rVV10's structures, and not those methods' own minima or saddles. RPBE has no dispersion term, so can put a state that dispersion binds, as it does a large adsorbed molecule, far too high. Short launches in RPBE start each run, seed its spins, and print the charges of r²SCAN+rVV10's orbitals, which they then hold still. Their energies and forces, of which VASP can warn, aren't used. HSE06's exact exchange is on VASP's coarser grid (PRECFOCK = Fast), which by an estimate puts about 1% of such cases off by 0.02 to 0.05 eV, or over 10% of a small value.", "search": "Paths were searched with the potential PET-MAD (PET-MAD-S 1.6, learned from r²SCAN without spin), with D3(BJ) added. From 3 choices of reacting atoms it relaxed 103 poses with the bonds half made, tried to climb from 9 of them to saddles, and drove the bonds from 10 other starts, and found 12 paths, repeats included. 3 of the lowest paths were then tried in DFT. The record gives one that runs downhill from the gas if there is one, and otherwise the lowest, preferring those without side reactions. Each saddle has a negative curvature in DFT, and was followed down on both sides. A lower path, or another reaction altogether, may exist. Any barrier between the gas and the path's start wasn't searched for in DFT. Beside those counts, a second search from 30 new starts, with another learned potential, offered DFT no further path. The lowest product was sought from poses of the whole gas, and then by 195 relaxations in another learned potential, with the fragments set down at random sites or as in like cases' products. DFT relaxed 1 of the forms that those searches gave. The times that are listed leave out those searches' runs on the potentials.", "zero_point_terms": "They are harmonic, from the vibrations of 14 atoms at and around the reacting bonds, with all the others held. DFT's are from central differences of 0.03 Å, which soften the turning of an X–H, so that a free H₂'s or HF's reads up to about 200i cm⁻¹. "}, "known_errors": ["This sort of step hasn't been checked against measurements. Where 17 saddles from the same search were set against experiments, mostly for small molecules on silicon and metals, r²SCAN+rVV10's energy from the gas was off by 0.38 eV on average (70% of their mean size), and too low in 16. These checks, and any counts of repeated searches, are from calculations in our DFT code, another code. The quickest 26 of 28 steps that were searched afresh in both codes had the same sort of outcome, though in one a search found only a part of the path. Their r²SCAN+rVV10 barriers and other energies differed by a mean 0.018 eV (under 2%), and by at most 0.05 eV but for two reaction energies (0.13 and 0.28 eV), whose searches probably found different products. The other 2 weren't compared.", "In a random 44 steps with a whole barrier, a harder search from another seed moved that by a mean 0.04 eV (3%), and lowered no highest saddle by over 0.05 eV, but in two it found only a barrier 0.3 or 0.5 eV (5 or 48%) higher. Of eight with a partial or stray path, it lowered one by 1.05 eV (75% of those barriers' mean). Of 11 with no barrier, it gave a saddle in one. ", "Energies are electronic ones, extrapolated to no smearing, with no zero-point, thermal or entropy terms and no spin–orbit coupling. They hold for this slab and coverage, and the slab's size wasn't varied for this case.", "The usual search tries only some starts, at nearby pairs of sites, so for a dissociation it can miss a much easier route, such as an attack from another side or by a farther atom."], "doubts": ["Some of these results are doubtful; see the notes after them."], "reacting_bonds": {"mechanism_searched": "One N–F bond parts. The halves were drawn towards open atoms of the surface, but are free to end anywhere, or to part further.", "site_and_mechanism": "with F drawn to Al and N to O", "bonds_to_break": ["F152–N151"], "pairs_that_the_search_drew_together": ["Al131–F152", "O147–N151"]}, "outcome": "One saddle was found on the path. The lowest product found with no other bond of the gas parted, no halogen in an anion's site and no new bond between anions is F (on 1 Al) + NF₂ (on 1 Al and 1 O).", "values": [{"quantity": "barrier", "definition": "The energy of the saddle less that of the path's start.", "eV": {"r²SCAN+rVV10": 0.28, "HSE06-D3(BJ)": 0.68, "rev-vdW-DF2": 0.19, "RPBE": 0.31}, "agreement": "The slab's 3 methods with dispersion span 0.49 eV, or 175% of r²SCAN+rVV10's value.", "zero_point_term_to_add_eV": {"r²SCAN+rVV10": -0.06}}, {"quantity": "saddle's energy from the gas", "definition": "The energy of the saddle less that of the reactants apart. It's negative where the saddle lies below the gas's level.", "eV": {"r²SCAN+rVV10": -0.36, "HSE06-D3(BJ)": 0.15, "rev-vdW-DF2": -0.28, "RPBE": 0.42}, "agreement": "The slab's 3 methods with dispersion disagree on the sign, and span 0.51 eV, or 142% of r²SCAN+rVV10's value. RPBE, without dispersion, has the opposite sign to r²SCAN+rVV10.", "zero_point_term_to_add_eV": {"r²SCAN+rVV10": -0.01}}, {"quantity": "reverse barrier", "definition": "The energy of the saddle less that of the path's end.", "eV": {"r²SCAN+rVV10": 5.13, "HSE06-D3(BJ)": 5.2, "rev-vdW-DF2": 4.92, "RPBE": 5.12}, "agreement": "The slab's 3 methods with dispersion span 0.28 eV, or 5% of r²SCAN+rVV10's value.", "zero_point_term_to_add_eV": {"r²SCAN+rVV10": -0.01}}, {"quantity": "largest rise", "definition": "Each method's own largest rise from one state to a later one, between the reactants and the products, among the states that it calculated. In r²SCAN+rVV10 it's from the path's start to the saddle.", "eV": {"r²SCAN+rVV10": 0.28, "HSE06-D3(BJ)": 0.68, "rev-vdW-DF2": 0.19, "RPBE": 0.42}, "agreement": "The slab's 3 methods with dispersion span 0.49 eV, or 175% of r²SCAN+rVV10's value.", "zero_point_term_to_add_eV": {"r²SCAN+rVV10": -0.06}}, {"quantity": "adsorption energy", "definition": "The energy of the path's start less that of the reactants apart. It's negative where the gas binds, before it reacts. Only places near the reacting sites were searched.", "eV": {"r²SCAN+rVV10": -0.64, "HSE06-D3(BJ)": -0.53, "rev-vdW-DF2": -0.47, "RPBE": 0.11}, "agreement": "The slab's 3 methods with dispersion agree on the sign, and span 0.17 eV, or 27% of r²SCAN+rVV10's value. RPBE, without dispersion, has the opposite sign to r²SCAN+rVV10.", "zero_point_term_to_add_eV": {"r²SCAN+rVV10": 0.05}}, {"quantity": "reaction energy", "definition": "The energy of the path's end less that of the reactants apart. It's negative where the step releases energy. The product is the minimum in which this path ends, and may not be the lowest.", "eV": {"r²SCAN+rVV10": -5.49, "HSE06-D3(BJ)": -5.04, "rev-vdW-DF2": -5.21, "RPBE": -4.71}, "agreement": "The slab's 3 methods with dispersion agree on the sign, and span 0.45 eV, or 8% of r²SCAN+rVV10's value. RPBE, without dispersion, has the same sign as r²SCAN+rVV10.", "zero_point_term_to_add_eV": {"r²SCAN+rVV10": 0.0}}, {"quantity": "reaction energy to the lowest product found, with no further reaction", "definition": "The energy of the same bond's splitting, to the lowest product of a separate search over sites and conformers, which a learned potential proposed and DFT relaxed. No path to that product was calculated. This case's series take this value. In it N151 is bonded to O141, F153, F154 and Al131; F152 is bonded to Al137. The lowest product also has Al111–O141 and Al131–O141 parted, which its energy includes. The path's own product is lower, but has reacted further.", "eV": {"HSE06-D3(BJ)": -1.7, "rev-vdW-DF2": -1.73, "RPBE": -1.18}}], "rate_constants": {"about": "log₁₀ of rates in s⁻¹ over one saddle at one site, by harmonic transition-state theory. Each takes its method's energies, and r²SCAN+rVV10's quantum vibrations of the atoms that the zero-point terms cover, with those under 50 cm⁻¹ raised to that. The spread is that of the methods with dispersion. It isn't the whole error, since tunnelling, other paths, anharmonic motion and the other atoms' entropy are left out. None is given where a barrier is too low for the theory, or from a molecule that the method binds by under 3kT. They haven't been checked against measurements, and aren't rates of growth or etching.", "tables": [{"of": "From the gas over the saddle. It's for a free site and an ideal gas at 1 Torr, and holds while adsorbed molecules mostly desorb again. None is given where they would mostly fill the site.", "rates": [{"celsius": 25, "log10_per_second": {"r²SCAN+rVV10": null, "HSE06-D3(BJ)": -1.7, "rev-vdW-DF2": null, "RPBE": -6.2}}, {"celsius": 250, "log10_per_second": {"r²SCAN+rVV10": 4.7, "HSE06-D3(BJ)": -0.3, "rev-vdW-DF2": 3.9, "RPBE": -2.8}, "spread_in_decades": 5.0}, {"celsius": 600, "log10_per_second": {"r²SCAN+rVV10": 3.7, "HSE06-D3(BJ)": 0.7, "rev-vdW-DF2": 3.2, "RPBE": -0.8}, "spread_in_decades": 3.0}]}, {"of": "From the path's start over the saddle. The molecule can desorb instead, so this doesn't rank gases by how readily they react.", "rates": [{"celsius": 25, "log10_per_second": {"r²SCAN+rVV10": 8.7, "HSE06-D3(BJ)": 1.8, "rev-vdW-DF2": 10.1, "RPBE": null}, "spread_in_decades": 8.3}, {"celsius": 250, "log10_per_second": {"r²SCAN+rVV10": 10.4, "HSE06-D3(BJ)": 6.5, "rev-vdW-DF2": 11.2, "RPBE": null}, "spread_in_decades": 4.7}, {"celsius": 600, "log10_per_second": {"r²SCAN+rVV10": 11.4, "HSE06-D3(BJ)": 9.1, "rev-vdW-DF2": 11.9, "RPBE": null}, "spread_in_decades": 2.8}]}, {"of": "Backwards from the path's end over the saddle.", "rates": [{"celsius": 25, "log10_per_second": {"r²SCAN+rVV10": -74.3, "HSE06-D3(BJ)": -75.5, "rev-vdW-DF2": -70.9, "RPBE": -74.3}, "spread_in_decades": 4.6}, {"celsius": 250, "log10_per_second": {"r²SCAN+rVV10": -37.3, "HSE06-D3(BJ)": -38.0, "rev-vdW-DF2": -35.3, "RPBE": -37.2}, "spread_in_decades": 2.7}, {"celsius": 600, "log10_per_second": {"r²SCAN+rVV10": -17.6, "HSE06-D3(BJ)": -18.0, "rev-vdW-DF2": -16.4, "RPBE": -17.6}, "spread_in_decades": 1.6}]}]}, "notes": ["Where two minima follow each other on the path, the saddle between them wasn't located. They can differ in conformation or in bonding.", "In the potential, 1 of the 12 paths that were found reached the product with no saddle."], "states": {"about": "All of these are r²SCAN+rVV10's, unless a key names another method. An atom's number is its place in the cell, and a bonded neighbour is any atom within about 1.3 times the sum of the covalent radii, which at a saddle can be a mere contact. Energies count from the surface before the step, with any arriving gas far away. An imaginary wavenumber is from DFT's curvature along a direction that the optimiser's model gave, so its size is roughly a lower limit. Stiff vibrations are the harmonic ones above 1300 cm⁻¹, of the atoms around the reacting bonds alone. A slab's gap and edges are those of the whole thin slab at its k-points, surface states and underside included, so they aren't the material's own. Where a molecule has no bound empty level, its LUMO is a state of its box. The dipole is the whole cell's, and is positive where its positive end is on top. Bader's charges are from VASP's smooth valence density, in basins that critic2 found, and in tests lay up to 0.23 e from those of our DFT code (about 6% of Si's, and 10% of H's). ", "in_order": [{"state": "the surface before the step", "is": "a minimum", "bonded_neighbours_Å": {"Al131": "O141 1.77, O146 1.83, O101 1.87, O121 1.89, O126 1.98", "O147": "Al136 1.77, Al132 1.83, Al117 1.93"}, "bader_charges_e": {"Al131": 2.5, "O147": -1.65}, "gap_eV": {"r²SCAN+rVV10": 4.76, "HSE06-D3(BJ)": 5.74}, "band_edges_from_the_vacuum_eV": {"r²SCAN+rVV10": {"highest_filled": -6.57, "lowest_empty": -1.81}, "HSE06-D3(BJ)": {"highest_filled": -7.38, "lowest_empty": -1.64}}, "dipole_e_Å": -0.01}, {"state": "the arriving gas", "is": "a molecule of NF₃", "lengths_Å": {"F152–N151": 1.38}, "bonded_neighbours_Å": {"N151": "F154 1.38, F153 1.38, F152 1.38", "F152": "N151 1.38"}, "bader_charges_e": {"N151": 0.9, "F152": -0.3}, "homo_lumo_gap_eV": {"r²SCAN+rVV10": 8.01, "HSE06-D3(BJ)": 9.67}}, {"state": "the path's start", "is": "a minimum", "energy_eV": -0.64, "lengths_Å": {"F152–N151": 1.37, "Al131–F152": 3.26, "O147–N151": 3.18}, "bonded_neighbours_Å": {"Al131": "O141 1.77, O146 1.83, O101 1.87, O121 1.89, O126 1.98", "O147": "Al136 1.77, Al132 1.83, Al117 1.94", "N151": "F153 1.36, F152 1.37, F154 1.37, Al138 2.23", "F152": "N151 1.37"}, "bader_charges_e": {"Al131": 2.49, "O147": -1.64, "N151": 0.81, "F152": -0.28, "sum over the atoms from the gas": -0.03}, "gap_eV": {"r²SCAN+rVV10": 4.57, "HSE06-D3(BJ)": 5.75}, "dipole_e_Å": 0.16, "other_bonds_since_the_reactants": "Al138–N151 formed"}, {"state": "intermediate 1", "is": "a minimum", "energy_eV": -0.47, "lengths_Å": {"F152–N151": 1.48, "Al131–F152": 2.12, "O147–N151": 3.02}}, {"state": "the saddle", "is": "a saddle", "energy_eV": -0.36, "lengths_Å": {"F152–N151": 1.67, "Al131–F152": 1.94, "O147–N151": 2.53}, "bonded_neighbours_Å": {"Al131": "O141 1.80, O146 1.83, O121 1.94, O101 1.96, O126 2.00, F152 1.94", "N151": "F154 1.33, F153 1.38, F152 1.67", "F152": "N151 1.67, Al131 1.94"}, "bader_charges_e": {"Al131": 2.52, "O147": -1.57, "N151": 0.9, "F152": -0.48, "sum over the atoms from the gas": -0.14}, "gap_eV": {"r²SCAN+rVV10": 1.1, "HSE06-D3(BJ)": 2.26}, "dipole_e_Å": 0.22}, {"state": "the path's end", "is": "a minimum", "energy_eV": -5.49, "lengths_Å": {"F152–N151": 2.74, "Al131–F152": 1.71, "O147–N151": 1.09}, "stiff_vibrations_per_cm": [2230], "bonded_neighbours_Å": {"Al131": "F152 1.71, O141 1.83, O146 1.84, O121 1.98, O126 2.08, O101 2.18", "O147": "N151 1.09", "N151": "O147 1.09", "F152": "Al131 1.71"}, "bader_charges_e": {"Al131": 2.52, "O147": -0.43, "N151": 1.06, "F152": -0.82, "sum over the atoms from the gas": -1.35}, "gap_eV": {"r²SCAN+rVV10": 0.44, "HSE06-D3(BJ)": 1.71}, "dipole_e_Å": 0.36, "other_bonds_since_the_reactants": "Al117–F154, Al132–F154, Al136–F154 and Al138–F153 formed, and Al117–O147, Al132–O147, Al136–O147, N151–F153 and N151–F154 parted"}]}, "structures": {"about": "Positions in Å of the reacting groups and the atoms that hold them, with the vacuum along +z. The minima and saddles are r²SCAN+rVV10's. The slab is periodic in its plane, so two bonded atoms may be printed a cell apart.", "the path's start": "O101 2.37 0.94 12.85; Al117 4.60 3.49 13.30; O121 4.71 1.79 14.07; O126 3.96 -0.71 14.07; Al131 3.08 0.99 14.58; Al132 5.51 5.50 14.57; Al136 2.44 4.25 14.58; Al138 6.61 2.00 14.63; O141 2.20 2.48 14.99; O146 1.73 -0.17 14.99; O147 4.16 4.33 14.99; N151 6.04 2.46 16.74; F152 4.77 2.14 17.12; F153 6.81 1.76 17.63; F154 6.18 3.75 17.18", "the saddle": "O101 2.39 0.93 12.89; Al117 4.59 3.48 13.29; O121 4.72 1.80 14.06; O126 3.95 -0.72 14.08; Al131 3.10 0.97 14.72; Al132 5.52 5.51 14.57; Al136 2.41 4.26 14.56; Al138 6.62 1.99 14.58; O141 2.19 2.50 14.99; O146 1.70 -0.18 15.00; O147 4.15 4.36 15.01; N151 4.25 2.48 16.71; F152 3.82 0.87 16.51; F153 5.60 2.33 16.91; F154 3.81 2.69 17.94", "the path's end": "O101 2.39 0.92 12.88; Al117 4.64 3.40 13.20; O121 4.70 1.83 14.11; O126 3.96 -0.73 14.07; Al131 3.12 0.96 14.93; Al132 5.61 5.58 14.49; Al136 2.31 4.25 14.52; Al138 6.56 2.01 14.86; O141 2.19 2.53 15.01; O146 1.67 -0.17 14.99; O147 4.29 2.28 18.02; N151 4.64 3.15 17.46; F152 3.76 0.73 16.51; F153 6.18 2.61 16.52; F154 4.04 4.40 15.13"}, "notes_on_the_results": {"doubts": ["By the path's end, N151–F153 and N151–F154 parted too. The search didn't ask for that, and the energies include it."]}, "run_times": ["search for the step's paths with the learned potential PET-MAD and D3(BJ) (154 atoms): 1,784 s on 16 vCPUs (Intel Xeon).", "starts for a second search with the learned potential PET-MAD and D3(BJ) (154 atoms): 450 s on 8 vCPUs (AMD EPYC).", "searches for saddles and their ends with a learned potential, and not DFT (154 atoms): 185 s on one shared H100.", "r²SCAN+rVV10 relaxation in VASP, with the learned potential PET-MAD choosing the steps, 5 runs (150 to 154 atoms): 205 to 568 s each on 32 vCPUs (AMD EPYC, Intel Xeon).", "r²SCAN+rVV10 single point in VASP, after a rough start in RPBE, 9 runs (150 to 154 atoms): 230 to 1,019 s each on 32 vCPUs (AMD EPYC, Intel Xeon).", "r²SCAN+rVV10 relaxation of a molecule in VASP, with the learned potential PET-MAD choosing the steps (4 atoms): 192 s on 8 vCPUs (AMD EPYC).", "r²SCAN+rVV10 single point of a molecule in VASP, after a rough start in RPBE (4 atoms): 182 s on 8 vCPUs (AMD EPYC).", "r²SCAN+rVV10 search for saddles and their ends in VASP, with the learned potential PET-MAD choosing the steps (154 atoms): 78,174 s on 32 vCPUs (AMD EPYC).", "rev-vdW-DF2 single point in VASP, after a rough start in RPBE, 5 runs (150 to 154 atoms): 195 to 1,983 s each on 16 vCPUs (AMD EPYC).", "RPBE single point in VASP, after a rough start in RPBE, 5 runs (150 to 154 atoms): 164 to 2,530 s each on 16 vCPUs (AMD EPYC).", "HSE06-D3(BJ) single point in VASP, after a rough start in RPBE, 5 runs (150 to 154 atoms): 417 to 969 s each on 32 vCPUs (AMD EPYC, Intel Xeon).", "rev-vdW-DF2 single point of a molecule in VASP, after a rough start in RPBE (4 atoms): 37 s on 8 vCPUs (AMD EPYC).", "RPBE single point of a molecule in VASP, after a rough start in RPBE (4 atoms): 19 s on 8 vCPUs (AMD EPYC).", "HSE06-D3(BJ) single point of a molecule in VASP, after a rough start in RPBE (4 atoms): 32 s on 8 vCPUs (AMD EPYC).", "r²SCAN+rVV10 force constants by finite differences in VASP, 4 runs (150 to 154 atoms): 4,494 to 7,510 s each on 32 vCPUs (AMD EPYC, Intel Xeon).", "r²SCAN+rVV10 force constants by finite differences in VASP (4 atoms): 621 s on 8 vCPUs (AMD EPYC)."]}